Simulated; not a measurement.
{"formula": "ScOF", "space_group": "P2_1/c", "property": "large polarons", "method": {"name": "r²SCAN, by Fröhlich's model and Feynman's solution of it, from the band masses, the Born charges and the vibrations at Γ", "program": "dft", "known_error": "In our tests on six simple semiconductors and halides, the electrons' coupling lay within 20% of the value that follows from measurements in five (listed by Devreese, arXiv:cond-mat/0004497) and was half of it in CuCl (whose measured phonon we took from memory), and holes, edges of d or f bands and compounds of Pb, Bi or Po weren't tested."}, "notes": ["Masses are in electron masses, at the polar phonons' energy from each band edge, and α is the Fröhlich coupling. The model leaves out short-range forces, which can trap a carrier whatever its α.", "Here k is in the reciprocal vectors of the cell that is given.", "The remaining notes are on the crystal's structure and ground state.", "The gap in r²SCAN is typically 20 to 30% too narrow, by our tests."], "structure": {"cell": {"a": 5.267, "b": 4.924, "c": 5.694, "beta": 91.53}, "sites": [["Sc", "4e", 0.2168, 0.0095, 0.3249], ["O", "4e", 0.0784, 0.2278, 0.5948], ["F", "4e", 0.4266, 0.7225, 0.1176]], "relaxed_in": "r²SCAN", "starting_structure": "a calculated one from the Materials Project"}, "values": {"electron_frohlich_coupling": 8.36, "electron_polaron_binding_meV": null, "electron_polaron_mass_m_e": null, "hole_frohlich_coupling": 6.17, "hole_polaron_binding_meV": null, "hole_polaron_mass_m_e": null, "mean_longitudinal_polar_phonon_meV": 75}, "ground_state": {"method": "r²SCAN", "program": "dft", "energy_above_hull_meV_per_atom": 70, "magnetic_order": "none"}, "notes_on_the_results": {"notes": ["ε∞ is 3.31 and ε₀ is 12.5, and 1/ε∞ − 1/ε₀, as a mean over directions, is 0.222. The longitudinal polar modes that screen most lie between 41 and 97 meV.", "Electrons, at a point near k = (0.42, 0.08, −0.17): the conductivity mass is 6.8, and α uses ⟨√m⟩² = 7.6. Summed over the polar modes, α is 8.36, and with a mean phonon of 75 meV the length √(ħ/2mω) is 2.6 Å. The polaron is bound by 774 meV, and its mass is 460. With the band's anisotropy, the coupling adds to the polaron's mass, to first order, as α = 10.88 would in a round band. By direction and band, the masses run from about 2.7 to 37 or more, so one mass stands for them only roughly. The polaron's binding and mass count as no value, since so strongly coupled a carrier may well trap itself and hop, which a large polaron's model doesn't describe. Many carriers would lie further from the edge than the band was followed, so the conductivity mass and the polaron's mass are rough. Another valley at a point near k = (0.09, 0, 0.1), 0.06 eV further from the gap, is left out.", "Holes, at a point near k = (0, 0.31, 0): the conductivity mass is 3.2, and α uses ⟨√m⟩² = 4.0. Summed over the polar modes, α is 6.17, and with a mean phonon of 74 meV the length √(ħ/2mω) is 3.6 Å. The polaron is bound by 515 meV, and its mass is 64. With the band's anisotropy, the coupling adds to the polaron's mass, to first order, as α = 9.08 would in a round band. By direction and band, the masses run from about 1.1 to 52 or more, so one mass stands for them only roughly. The polaron's binding and mass count as no value, since so strongly coupled a carrier may well trap itself and hop, which a large polaron's model doesn't describe. Many carriers would lie further from the edge than the band was followed, so the conductivity mass and the polaron's mass are rough.", "Each band within 0.12 eV of an edge is calculated out to 0.4 Å⁻¹ from it, and interpolated smoothly between the calculated directions. The conductivity mass is from the carriers' mean squared speed in those bands, by Boltzmann's weights. Their kT is set to two fifths of the phonons' energy, so that a parabolic band's current would be carried at that energy.", "For the coupling and the range of masses, a band is taken as a parabola in each direction, which understates α and the polaron's mass where it flattens further out. Where it doesn't reach the phonons' energy, the parabola is fitted where it comes nearest to that, and is rough. In the coupling, a split-off band counts by its Boltzmann factor at 300 K, or is left out if it's over 0.04 eV away and flat in some direction. A polaron's mass is the conductivity mass times the factor that Feynman's whole solution gives for the ellipsoid that best fits its band.", "The remaining notes are on the crystal's structure and ground state.", "The crystal lies 70 meV per atom above another structure of this formula, one from the Materials Project in space group P2_1/c too but with its atoms arranged differently."]}, "run_times": {"this_property": ["r²SCAN DFPT Γ-point phonons, permittivity and Born charges with their ground state (12 atoms, 72 k-points, further k-points of its own for the field's response): 17 s on 16 vCPUs (AMD EPYC).", "r²SCAN single point with band energies, 2 runs (12 atoms, 72 k-points): 5 s (bands at 197 k-points) and 11 s (bands at 393 k-points) on 16 vCPUs (AMD EPYC).", "r²SCAN single point with band energies, 6 runs (12 atoms, 72 k-points): from 6 s to 13 s (both of those: bands at 15 k-points) on 4 vCPUs, summing to 49 s.", "Together these used 12 vCPU-minutes."]}}